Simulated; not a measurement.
{"subject": "A step of wet etching: the Si–Si bond of SiH₃–SiH₃, attacked in water by F⁻, with no further water molecules", "context": "The cluster is a free molecule that stands for one site of silicon, with no lattice to hold it. The etchant is met in ammonium fluoride and buffered HF. Clusters and etchants are crossed systematically, so this needn't be a workable etch, and one step's rate isn't a film's etch rate.", "cluster_smiles": "[SiH3:1][SiH3:2]", "etchant_smiles": "[F-:3]", "numbered_atoms": "1 is the centre, 2 leaves it, and 3 or an atom like it attacks. Protons on N, O, S and halogens are free to move, so the names are of the starting forms.", "total_charge": -1, "method": {"search": "A learned potential (OrbMol-v2), with a correction for the solvent that we fitted to DFT, searched at random for the complexes, intermediates and saddles, with protons passing directly or by way of the other molecules. It kept only paths on which the named etchant breaks the named bond, though a water may bind the centre too, and which leave the cluster's other bonds whole. So an attack by another of the molecules, on another bond or on a capping group may be faster. Most of that search ran on a quicker network that we taught to copy the potential, which then refined the lowest. All structures are closed shells, so no path by way of radicals, or of the solid's own electrons and holes, was searched.", "structures_and_vibrations": "B3LYP-D4 in PySCF, in a C-PCM continuum of water with SMD's radii (but at least 2 Å for metals), then converged the lowest candidates, followed each saddle downhill to both its ends by relaxations in short steps, and gave the vibrations, by differences of its forces. Its basis is def2-SVP on H to F, and def2-TZVP on heavier atoms without the main groups' f functions, with diffuse functions on N, chalcogens and halogens. Every structure, vibration and energy here is from DFT or beyond. ", "energies": "Final energies are single points by PySCF, in the def2-TZVPD basis with density fitting, in SMD's continuum of water at 25 °C, with SMD18's radii for Br and I and at least 2 Å for each metal. Elements past Kr have def2's scalar-relativistic core potentials, and there is no other relativity, no spin–orbit coupling and no counterpoise correction. The second continuum is C-PCM, with 1.2 times the van der Waals radii (1.32 Å for H, and at least 2.4 Å for metals) and no surface tensions. The values in a vacuum are on the same structures. There most ions with two or more negative charges don't bind their last electrons, which only the basis holds in. CCSD(T) is a composite estimate of its basis limit in a vacuum, with ωB97M-V's solvation energy added: Hartree–Fock in quadruple zeta, MP2's correlation extrapolated from triple and quadruple zeta (both by PySCF), and Psi4's DLPNO-CCSD(T) less its local MP2 in triple zeta, with its normal cut-offs, but for a tight one on pairs and looser ones on triples. The bases are jun-cc-pV(n+d)Z for H, B to F and Al to Cl, cc-pwCVnZ for the d block, and aug-cc-pwCVnZ less its highest diffuse shell for the heavier p block, with core potentials from Cu on. The d block's outer cores and the heavier p block's d shells are correlated, and other cores are frozen. On 14 small reactions of ours, the local approximation was 0.014 eV (0.6% of their mean size) from canonical CCSD(T) on average, and at most 0.04 eV (3%), and bound every complex a little too weakly.", "charges_and_bond_orders": "Charges, Wiberg's bond orders (both in intrinsic atomic orbitals) and frontier levels are ωB97M-V's in SMD. Atoms are numbered by their lines in that point's own structure, and angles are in degrees.", "free_energies": "A free energy adds to each method's energy the zero-point and thermal terms of a rigid rotor and harmonic oscillator, with Grimme's free-rotor entropy for soft modes, at 1 mol/L. Each state is the lowest arrangement that was found for it, with no symmetry number or entropy of conformers, so values are for one bond. Changes of conformer and of hydrogen bonds, the moves of protons away from an intermediate's centre or within the reactants' and products' complexes, and a metal's uptake of water are all taken to be fast.", "barriers_and_rates": "The barrier is the largest rise in free energy along the path, from the separate reactants, their complex, or any intermediate that is reached before that rise's top. B3LYP-D4, with estimated thermal terms, judges which minima off the path are so reached. But where such a minimum seemed deep enough to raise the barrier, and its way in lay within about 30 kJ/mol of that top, ωB97M-V at 25 °C settles it for all methods. Every method's barrier is along the path that is lowest by ωB97M-V, which needn't be its own lowest. Rates are Eyring's, with no tunnelling or recrossing. The continuum is that of pure water at 25 °C at every temperature, which is a rough stand-in for a hot or concentrated bath, and its own entropy is counted in the energy. Bringing molecules together costs a gas's entropy here, so a barrier from the separate reactants probably grows too fast with temperature, by roughly 15 kJ/mol in 100 K, and these rates give no reliable activation energy."}, "known_errors": "These calculations missed their check against measurements, in every method. On 31 measured rates of molecules in water, ωB97M-V's barriers are 13 kJ/mol (17%) off on average, which is over a hundredfold in rate. It orders 49 of 53 clearly different pairs of molecules' rates rightly, but its differences are about as far off as the measured ones are large. Against 19 etch rates of Si, Ge and their compounds, each taken as one site's barrier, it's 27 kJ/mol (30%) off, and orders only 16 of 21 clear pairs rightly, so it doesn't predict selectivities. Its 22 activation energies are 30 kJ/mol (51%) too low on average. No molecule tested an oxidation, fluoride's attack on Si, or any bond of Si or Ge but Si–O, and nothing tested HfO₂, ZrO₂, a low-k film or any III–V compound but AlN. For Si–Si and Si–H bonds, ωB97M-V's barriers are 4 kJ/mol (5%) off on average against five etch rates of silicon, in baths with no oxidant. The continuum alone hydrates a small ion too weakly, so with few waters the separate reactants lie too high, by tens of kJ/mol where there are none, and the levels above them are too low. The barrier can still be much higher, with so little water to carry a proton or hydrate the group that leaves. In our own tests, three new searches in place of the one, with an earlier and less thorough way of following them up, moved 102 barriers by 4 kJ/mol (6%) on average, 13 of them by over 10, and by at most 26. Converging and vibrating the structures again in a triple-zeta basis on every atom moved 21 smaller cases' barriers by 1.2 kJ/mol (1.4%) on average, and by at most 4. The forces leave out the grid's response. Adding it, on a finer grid, moved 34 structures' free energies by 0.3 kJ/mol on average (0.4% of a typical barrier), and by at most 3.", "separate_reactants": {"about": "The zero of every level is the cluster alone at 1 mol/L, and the etchant together with its waters at 1 mol/L, each in the continuum.", "cluster": {"centre": "Si1", "centre's_charge": 0.39, "centre's_neighbours": [{"atoms": "Si1–Si2", "group": "SiH₃, which leaves", "length_ang": 2.348, "bond_order": 1.01, "charge": 0.39}, {"atoms": "Si1–H3", "group": "H", "length_ang": 1.487, "bond_order": 0.96, "charge": -0.13, "angle_from_the_leaving_atom": 110}, {"atoms": "Si1–H4", "group": "H", "length_ang": 1.487, "bond_order": 0.96, "charge": -0.13, "angle_from_the_leaving_atom": 110}, {"atoms": "Si1–H5", "group": "H", "length_ang": 1.487, "bond_order": 0.96, "charge": -0.13, "angle_from_the_leaving_atom": 110}], "highest_filled_eV": -10.248, "lowest_empty_eV": 1.155}, "etchant_with_its_waters": {"molecules": "F⁻", "highest_filled_eV": -10.196}}, "mechanism": "associative: the centre takes a new group, and the bond breaks afterwards", "lowest_path_found": [{"point": "the reactants' complex", "molecules": "Si₂H₆ + F⁻", "free_energy_at_25_C_kJ_per_mol": {"ωB97M-V": 12.6, "PBE0-D3(BJ)": 12.8, "r²SCAN-D4": 11.4, "LC-ωPBE-D3(BJ)": 13.6, "CCSD(T)": 13.0, "ωB97M-V in C-PCM": 12.4}, "energy_without_thermal_terms_by_ωB97M-V_kJ_per_mol": -1.9, "centre": "Si1", "centre's_charge": 0.39, "centre's_neighbours": [{"atoms": "Si1–Si2", "group": "SiH₃, which leaves", "length_ang": 2.347, "bond_order": 1.01, "charge": 0.39}, {"atoms": "Si1–H4", "group": "H", "length_ang": 1.487, "bond_order": 0.96, "charge": -0.13, "angle_from_the_leaving_atom": 110}, {"atoms": "Si1–H5", "group": "H", "length_ang": 1.487, "bond_order": 0.96, "charge": -0.13, "angle_from_the_leaving_atom": 110}, {"atoms": "Si1–H6", "group": "H", "length_ang": 1.486, "bond_order": 0.96, "charge": -0.13, "angle_from_the_leaving_atom": 111}]}, {"point": "saddle 1", "what": "Between the two ends of its descents, Si1–F3 forms.", "unstable_mode_per_cm": "89i", "that_mode_mostly_changes": ["Si1–F3"], "free_energy_at_25_C_kJ_per_mol": {"ωB97M-V": 18.6, "PBE0-D3(BJ)": 20.1, "r²SCAN-D4": 16.6, "LC-ωPBE-D3(BJ)": 21.0, "CCSD(T)": 19.3, "ωB97M-V in C-PCM": 19.3}, "energy_without_thermal_terms_by_ωB97M-V_kJ_per_mol": -0.5, "centre": "Si1", "centre's_charge": 0.39, "centre's_neighbours": [{"atoms": "Si1–Si2", "group": "SiH₃, which leaves", "length_ang": 2.351, "bond_order": 1.01, "charge": 0.39}, {"atoms": "Si1–F3", "group": "F", "length_ang": 3.653, "bond_order": 0, "charge": -0.98, "hydrogen_bonds_accepted": 0, "angle_from_the_leaving_atom": 71}, {"atoms": "Si1–H4", "group": "H", "length_ang": 1.485, "bond_order": 0.97, "charge": -0.13, "angle_from_the_leaving_atom": 111}, {"atoms": "Si1–H5", "group": "H", "length_ang": 1.489, "bond_order": 0.95, "charge": -0.14, "angle_from_the_leaving_atom": 110}, {"atoms": "Si1–H6", "group": "H", "length_ang": 1.486, "bond_order": 0.97, "charge": -0.13, "angle_from_the_leaving_atom": 111}]}, {"point": "intermediate 1", "what": "an adduct", "molecules": "Si₂H₆F⁻", "free_energy_at_25_C_kJ_per_mol": {"ωB97M-V": -27.2, "PBE0-D3(BJ)": -26.6, "r²SCAN-D4": -32.5, "LC-ωPBE-D3(BJ)": -14.5, "CCSD(T)": -24.3, "ωB97M-V in C-PCM": -29.0}, "energy_without_thermal_terms_by_ωB97M-V_kJ_per_mol": -51.1, "centre": "Si1", "centre's_charge": 0.71, "centre's_neighbours": [{"atoms": "Si1–Si2", "group": "SiH₃, which leaves", "length_ang": 2.486, "bond_order": 0.82, "charge": 0.17}, {"atoms": "Si1–F3", "group": "F", "length_ang": 1.8, "bond_order": 0.34, "charge": -0.73, "hydrogen_bonds_accepted": 0, "angle_from_the_leaving_atom": 180}, {"atoms": "Si1–H4", "group": "H", "length_ang": 1.497, "bond_order": 0.89, "charge": -0.21, "angle_from_the_leaving_atom": 91}, {"atoms": "Si1–H5", "group": "H", "length_ang": 1.497, "bond_order": 0.89, "charge": -0.21, "angle_from_the_leaving_atom": 91}, {"atoms": "Si1–H6", "group": "H", "length_ang": 1.497, "bond_order": 0.89, "charge": -0.21, "angle_from_the_leaving_atom": 91}]}, {"point": "held point 1", "what": "No lower saddle was found for this part, in which Si1–Si2 breaks. In its place this is the structure relaxed with Si1–Si2 held apart, from which DFT falls to the bonded side when it's let go.", "force_left_on_that_bond_eV_per_ang": 0.15, "free_energy_at_25_C_kJ_per_mol": {"ωB97M-V": 5.5, "PBE0-D3(BJ)": 18.9, "r²SCAN-D4": 9.8, "LC-ωPBE-D3(BJ)": 36.4, "CCSD(T)": 6.2, "ωB97M-V in C-PCM": 4.6}, "energy_without_thermal_terms_by_ωB97M-V_kJ_per_mol": -5.6, "note": "By ωB97M-V, with the thermal terms, it lies under a neighbouring minimum, and so is no barrier from that side.", "centre": "Si1", "centre's_charge": 1.07, "centre's_neighbours": [{"atoms": "Si1–Si2", "group": "SiH₃, which leaves", "length_ang": 4.215, "bond_order": 0.08, "charge": -0.38}, {"atoms": "Si1–F3", "group": "F", "length_ang": 1.641, "bond_order": 0.59, "charge": -0.61, "hydrogen_bonds_accepted": 0, "angle_from_the_leaving_atom": 179}, {"atoms": "Si1–H4", "group": "H", "length_ang": 1.476, "bond_order": 0.92, "charge": -0.17, "angle_from_the_leaving_atom": 75}, {"atoms": "Si1–H5", "group": "H", "length_ang": 1.476, "bond_order": 0.92, "charge": -0.17, "angle_from_the_leaving_atom": 73}, {"atoms": "Si1–H6", "group": "H", "length_ang": 1.476, "bond_order": 0.92, "charge": -0.17, "angle_from_the_leaving_atom": 74}], "other_imaginary_modes_counted_as_real_per_cm": ["11i"]}, {"point": "the products' complex", "molecules": "SiH₃F + SiH₃⁻", "free_energy_at_25_C_kJ_per_mol": {"ωB97M-V": 5.7, "PBE0-D3(BJ)": 17.2, "r²SCAN-D4": 8.8, "LC-ωPBE-D3(BJ)": 35.6, "CCSD(T)": 8.4, "ωB97M-V in C-PCM": 6.9}, "energy_without_thermal_terms_by_ωB97M-V_kJ_per_mol": -13.4, "centre": "Si1", "centre's_charge": 1.05, "centre's_neighbours": [{"atoms": "Si1–Si2", "group": "SiH₃, which leaves", "length_ang": 3.607, "bond_order": 0.07, "charge": -0.32}, {"atoms": "Si1–F3", "group": "F", "length_ang": 1.659, "bond_order": 0.55, "charge": -0.62, "hydrogen_bonds_accepted": 0}, {"atoms": "Si1–H4", "group": "H", "length_ang": 1.474, "bond_order": 0.92, "charge": -0.18}, {"atoms": "Si1–H5", "group": "H", "length_ang": 1.476, "bond_order": 0.92, "charge": -0.18}, {"atoms": "Si1–H6", "group": "H", "length_ang": 1.475, "bond_order": 0.92, "charge": -0.18}]}], "barrier": {"at_25_C_kJ_per_mol": {"ωB97M-V": 32.9, "PBE0-D3(BJ)": 45.5, "r²SCAN-D4": 42.3, "LC-ωPBE-D3(BJ)": 50.9, "CCSD(T)": 32.7, "ωB97M-V in C-PCM": 35.9}, "range_over_the_methods_kJ_per_mol": 18.2, "that_range_as_percent_of_ωB97M-V's_barrier": 55, "by_ωB97M-V_it_runs": "from intermediate 1 to the products' complex", "its_parts_by_ωB97M-V_kJ_per_mol": {"energy_in_a_vacuum": 44.1, "the_continuum": -6.4, "zero_point_energy": -1.4, "thermal_enthalpy": 1.4, "minus_T_times_entropy": -4.8}, "the_same_rise_by_the_structures'_B3LYP-D4_kJ_per_mol": 37.9}, "rates": [{"celsius": 25, "barrier_by_ωB97M-V_kJ_per_mol": 32.9, "log10_of_the_rate_per_second_with_1_mol_per_L_of_etchant": {"ωB97M-V": 7.0, "PBE0-D3(BJ)": 4.8, "r²SCAN-D4": 5.4, "LC-ωPBE-D3(BJ)": 3.9, "CCSD(T)": 7.1, "ωB97M-V in C-PCM": 6.5}}, {"celsius": 80, "barrier_by_ωB97M-V_kJ_per_mol": 32.4, "log10_of_the_rate_per_second_with_1_mol_per_L_of_etchant": {"ωB97M-V": 8.1, "PBE0-D3(BJ)": 6.3, "r²SCAN-D4": 6.8, "LC-ωPBE-D3(BJ)": 5.5, "CCSD(T)": 8.1, "ωB97M-V in C-PCM": 7.6}}], "net_reaction": {"about": "That bond's reaction with the neutral reagent, between separate molecules in the continuum with no explicit water, each at 1 mol/L but for water, which is pure. Against eight measured equilibria, ωB97M-V's net reactions are 28 kJ/mol (109%) too favourable for the four in which HF replaces a borate's OH, and 6 (47%) off on average for the rest. Against the NBS tables (Wagman et al., J. Phys. Chem. Ref. Data 11, Suppl. 2, 1982), ωB97M-V in SMD hydrates a lone HF 14 kJ/mol (43%) too weakly, and a water 4 kJ/mol (16%) too strongly, which by itself makes the side with HF too high.", "smiles": "F + [SiH3][SiH3] >> F[SiH3] + [SiH4]", "free_energy_at_25_C_kJ_per_mol": {"ωB97M-V": -116.2, "PBE0-D3(BJ)": -93.1, "r²SCAN-D4": -108.8, "LC-ωPBE-D3(BJ)": -101.3, "CCSD(T)": -111.1, "ωB97M-V in C-PCM": -117.5}, "energy_without_thermal_terms_by_ωB97M-V_kJ_per_mol": -111.5}, "starts_in_the_search": 19654, "doubts": ["Some of these results are doubtful; see the notes after them."], "series": ["Si–SiH₃, with H or SiH₃ on the centre, in which what changes is the number of SiH₃ groups on the centre", "Si–SiH₃, with H or OH on the centre, in which what changes is the number of OH groups on the centre", "Si–SiH₃, with H or F on the centre, in which what changes is the number of F groups on the centre", "MH₃–M′H₃, in which what changes is the elements M and M′", "Si–SiH₃, with H or NH₂ on the centre, in which what changes is the number of NH₂ groups on the centre", "SiH₃–SiH₃ with each etchant"], "structures_ang": {"the separate cluster": ["Si 0.959 0.636 -0.232", "Si -0.959 -0.636 0.233", "H 0.786 1.385 -1.506", "H 1.211 1.614 0.860", "H 2.148 -0.247 -0.360", "H -1.225 -1.594 -0.873", "H -0.777 -1.407 1.492", "H -2.143 0.249 0.387"], "the reactants' complex": ["Si -0.488 -0.867 -0.837", "Si 1.083 0.286 0.471", "F -2.398 2.342 1.475", "H -0.329 -0.505 -2.271", "H -0.293 -2.334 -0.698", "H -1.873 -0.532 -0.415", "H 0.943 1.753 0.285", "H 2.461 -0.111 0.079", "H 0.894 -0.032 1.912"], "saddle 1": ["Si -0.666 0.474 -0.928", "Si 1.137 -0.186 0.429", "F -1.945 -1.188 2.063", "H -1.670 1.251 -0.158", "H -0.176 1.337 -2.039", "H -1.334 -0.708 -1.533", "H 2.421 0.046 -0.289", "H 1.172 0.604 1.687", "H 1.062 -1.630 0.768"], "intermediate 1": ["Si -0.204 0.899 -0.638", "Si 0.248 -1.094 0.777", "F -0.531 2.343 -1.662", "H -1.655 0.539 -0.706", "H 0.742 0.391 -1.681", "H 0.292 1.800 0.449", "H 1.681 -1.287 1.211", "H -0.080 -2.433 0.161", "H -0.493 -1.158 2.090"], "held point 1": ["Si -1.179 1.397 -1.022", "Si 1.173 -1.434 1.032", "F -2.070 2.519 -1.823", "H -2.138 0.589 -0.243", "H -0.245 2.151 -0.164", "H -0.486 0.607 -2.059", "H 2.126 -0.948 2.133", "H 0.595 -2.601 1.848", "H 2.224 -2.281 0.298"], "the products' complex": ["Si -0.879 1.071 0.071", "Si 1.081 -1.893 -0.550", "F -1.595 2.567 0.092", "H 0.172 1.189 1.098", "H -1.990 0.166 0.424", "H -0.397 0.953 -1.318", "H 1.589 -2.318 0.838", "H -0.050 -1.009 0.031", "H 2.069 -0.726 -0.686"]}, "notes_on_the_results": {"doubts": ["The highest point of the climb is the products' complex, and no saddle, so the barrier is only a rough one."]}, "run_times": ["search by a learned potential (OrbMol-v2) plus a model of solvation (9 atoms): 710 s on 16 vCPUs (AMD EPYC).", "convergence of saddles, with the descents to their ends, by B3LYP-D4 in C-PCM water, in PySCF, 2 runs (9 atoms): 195 to 242 s each on 4 vCPUs (AMD EPYC, Intel Xeon).", "relaxation of the lowest candidates by B3LYP-D4 in C-PCM water, in PySCF, 8 runs (1 to 9 atoms): 10 to 95 s each on 4 vCPUs (AMD EPYC, Intel Xeon).", "vibrations by B3LYP-D4 in C-PCM water, in PySCF, 9 runs (2 to 9 atoms): 7 to 86 s each on 4 vCPUs (AMD EPYC, Intel Xeon).", "search by a learned potential (OrbMol-v2) plus a model of solvation, 4 runs (2 to 8 atoms): 11 to 21 s each on 4 vCPUs (AMD EPYC).", "def2-TZVPD single points in PySCF, in four functionals in SMD water, and in ωB97M-V also in C-PCM and a vacuum, 10 runs (1 to 9 atoms): 8 to 89 s each on 4 vCPUs (AMD EPYC)."]}